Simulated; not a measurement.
{"formula": "CuBi", "space_group": "Pmma", "property": "Seebeck coefficient against doping and temperature", "of": {"carriers": "electrons"}, "method": {"name": "Boltzmann equation at a constant relaxation time, on HSE06's bands with spin–orbit coupling, as our own script fitted them to its levels and r²SCAN's", "program": "The DFT code and BoltzTraP2 26.3.1", "known_error": "In our tests on five undoped semimetals at 300 K, it had the wrong sign in two, and missed the measured coefficients by 8 to 79 μV/K, while it gave another, Fe₂VAl, a false gap of about 1 eV. In later tests with the DFT code on ScAs and WSi₂, whose bands overlap by over 1 eV, it had the right signs, and missed their small coefficients by up to 7 μV/K. Our only test on a doped crystal whose bands overlap by over 0.1 eV in r²SCAN was Cu₃SbSe₄, which is really a semiconductor, and there it missed measured coefficients by up to 370 μV/K."}, "notes": ["Each mass is that of one parabolic band with as many electrons and the same conductivity or Seebeck coefficient. Those are of the electrons alone, and count the undoped crystal's own among them.", "The values without an axis are for grains of all orientations side by side.", "While one sign of carrier conducts, the coefficient depends on how the relaxation time changes with energy, and not on its length. The second set of values has scattering in proportion to the density of states, which in doped crystals missed measurements by more, nearly always falling short, and sometimes had the wrong sign. Among undoped semimetals it had the measured sign in CoSi, NbP, NbAs, TaAs and ScAs, but on r²SCAN's bands not in Fe₂VAl.", "Doping only moves the Fermi level in the static crystal's bands, which is crude at 10²¹ per cm³. Phonon drag and polarons are left out, and whether the crystal can be so doped or so heated isn't calculated.", "The remaining notes are on the crystal's structure and ground state.", "The measured crystal that matches it was made under high pressure, and may be only metastable at normal pressure."], "caution": "Some of these results are doubtful; see the notes after them.", "values": {"seebeck_coefficient_microvolt_per_K": null}, "structure": {"cell": {"a": 5.12, "b": 4.217, "c": 8.024}, "sites": [["Cu", "2a", 0, 0, 0], ["Cu", "2f", 0.25, 0.5, 0.0784], ["Bi", "2e", 0.25, 0, 0.3115], ["Bi", "2f", 0.25, 0.5, 0.7459]], "relaxed_in": "r²SCAN+rVV10", "starting_structure": "a measured one from the Crystallography Open Database"}, "ground_state": {"method": "r²SCAN+rVV10", "program": "dft", "energy_above_hull_meV_per_atom": 78, "magnetic_order": "none"}, "notes_on_the_results": {"notes": ["The interpolation misses further points by about 12 meV, which is more than our check allows. So the figures are only a guide, and aren't counted as this crystal's values.", "The bands are r²SCAN's, corrected by a fit to HSE06's own levels at 52 k-points. Near the edges the fit misses a point that is left out of it by about 10 meV, on average.", "The bands have an overlap of 2.20 eV, against an overlap of 2.02 eV in r²SCAN with spin–orbit coupling. A narrow gap or an overlap can change much with the method, and these results with it. HSE06 was made self-consistent on a thin k-mesh, which can widen a narrow gap by about 0.05 eV.", "Within 0.3 eV of their bottom, the conduction bands have minima at the zone-boundary point k = (0, 0.5, 0.5) (one valley). Here k is in the reciprocal axes of the conventional cell. Valleys with a barrier of under 15 meV between them count as one.", "BoltzTraP2 interpolated the bands from 807 k-points that symmetry leaves distinct, and misses further points in and around the overlap by about 12 meV.", "If the real crystal has a gap, even HSE06 may leave it too narrow or closed, since the structure was relaxed without one, which can move the bonds that set it.", "The undoped crystal's own electrons and holes change the coefficient by 10 μV/K or more up to 10²¹ per cm³ at 300 K, up to 10²¹ at 600 K and up to 10²¹ at 900 K, and the second set's often at heavier doping and lower temperature too. Those values hang on the overlap, and on giving electrons and holes the same relaxation time.", "The undoped values hang on the overlap, and the coefficient above all on the assumption that electrons and holes have the same relaxation time.", "The highest power factor is sought among the dopings of 10¹⁷ to 10²¹ per cm³ that give the coefficient the carriers' own sign, and leave the Fermi level within 0.5 eV of the overlap. At 300, 600 and 900 K it is still rising at one of those limits. At 300, 600 and 900 K its coefficient is under 100 μV/K in size, so the carriers' own conduction of heat would leave a poor thermoelectric.", "The remaining notes are on the crystal's structure and ground state.", "Learned potentials relaxed some other structures of this formula and put them higher, and DFT didn't calculate them, so one may still be lower."]}, "run_times": {"this_property": ["r²SCAN single point, 2 runs (8 atoms): 7 s (48 k-points) and 19 s (504 k-points) on 4 vCPUs (AMD EPYC).", "r²SCAN single point with band energies (8 atoms, 252 k-points, bands at 240 k-points): 14 s on 16 vCPUs (AMD EPYC).", "r²SCAN+SOC single point with band energies, 14 runs (8 atoms, 320 k-points): from 19 s (bands at 20 k-points) to 49 s (bands at 95 k-points) on 16 vCPUs, summing to 8.2 min.", "Gaussian-process model of a hybrid's correction to the bands, 4 runs: 1 to 2 s each on 4 vCPUs, summing to 5 s.", "HSE06+SOC single point with band energies, 3 runs (8 atoms, 24 k-points, light settings): from 7.5 min (bands at 12 k-points) to 11 min (bands at 18 k-points) on 16 vCPUs (AMD EPYC), summing to 28 min.", "BoltzTraP2, band interpolation and Boltzmann transport (8 atoms, 12 bands, 807 irreducible k-points): 34 s on 4 vCPUs (AMD EPYC).", "BoltzTraP2, band interpolation and search for valleys (8 atoms, 12 bands, 807 irreducible k-points): 26 s on 4 vCPUs (AMD EPYC).", "Together these used 9.7 vCPU-hours."]}}